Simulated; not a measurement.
{"formula": "La3ZnAlS7", "space_group": "P6_3", "property": "relaxed structure and formation energy", "method": {"name": "r²SCAN", "program": "dft", "known_error": "On compounds other than oxides and halides in our tests, it missed measured formation enthalpies by 0.06 eV per atom and volumes by 1.6% on average. Its competing phases and elements may have used any of our builds. Put on one zero, their energies agreed within 0.13 meV per atom in nine of ten, but about one magnetic run in fifty ended in another state."}, "notes": ["A learned potential took the relaxation's first steps, and DFT finished it. No distortion of lower symmetry was looked for, except any that an order of spins or orbitals brings, so the crystal may be unstable against one.", "The hull is built from a list of measured and predicted phases of these elements, in the same method. Most of those were relaxed by a learned potential and then loosely by DFT, which in a few left the potential's cell as it was.", "A label such as S1 counts that element's sites, in the structure's order.", "A crystal with this formula and space group has been made, but this one began from another, predicted structure, and needn't have the same arrangement of atoms.", "Our list of phases has no other structure of this formula, so none was compared.", "The gap in r²SCAN is typically 20 to 30% too narrow, by our tests."], "values": {"formation_energy_eV_per_atom": -2.017, "energy_above_hull_meV_per_atom": 7, "cohesive_energy_eV_per_atom": 5.15, "band_gap_eV": 2.73, "gap_is_direct": false, "least_direct_gap_eV": 2.94, "density_g_per_cm3": 4.35, "volume_Å3_per_atom": 23.32, "magnetic_order": "none", "dimensions_of_bonding": 3, "is_polar": true, "nearest_neighbours_Å": {"Al–S": 2.23, "Zn–S": 2.24, "La–S": 2.87}, "neighbours": {"La": "8 S (7 at 2.87 to 3.07 and 1 at 3.47 Å) and 1 Zn at 3.40 Å", "Zn": "3 S at 2.24 Å [ZnS₃ trigonal plane]", "Al": "4 S (1 at 2.23 and 3 at 2.25 Å) [AlS₄ tetrahedron, angles 105 to 113°]", "S1": "1 Al at 2.23 Å and 3 La at 2.96 Å", "S2": "1 Zn at 2.24 Å and 4 La (3 at 2.97 to 3.07 and 1 at 3.47 Å)", "S3": "1 Al at 2.25 Å and 3 La (1 at 2.87, 1 at 2.99 and 1 at 3.06 Å)"}, "shortest_distances_of_other_pairs_Å": {"Zn–Zn": 3.06, "La–Al": 3.68}, "lowest_mixture_of_other_formulas": [{"formula": "La9Al5S21", "space_group": "R3", "share_of_atoms": 0.583, "formation_energy_eV_per_atom": -2.112, "structure_is_from": "the Materials Project"}, {"formula": "La2S3", "space_group": "Pnma", "share_of_atoms": 0.25, "formation_energy_eV_per_atom": -2.517, "structure_is_from": "the Materials Project"}, {"formula": "ZnS", "space_group": "F-43m", "share_of_atoms": 0.167, "formation_energy_eV_per_atom": -0.982, "structure_is_from": "the Materials Project"}], "energy_above_that_mixture_meV_per_atom": 7}, "structure": {"cell": {"a": 10.273, "c": 6.124}, "sites": [["La", "6c", 0.1381, 0.3753, 0], ["Zn", "2a", 0, 0, 0.0659], ["Al", "2b", "1/3", "2/3", 0.419], ["S", "2b", "1/3", "2/3", 0.7825], ["S", "6c", 0.0931, 0.2487, 0.5348], ["S", "6c", 0.1036, 0.5829, 0.2726]], "relaxed_in": "r²SCAN", "before_relaxation": {"source": "a calculated one from the Alexandria database", "space_group": "P6_3", "cell": {"a": 10.28, "c": 6.129}, "sites": [["La", "6c", 0.1378, 0.3751, 0], ["Zn", "2a", 0, 0, 0.0686], ["Al", "2b", "1/3", "2/3", 0.4183], ["S", "2b", "1/3", "2/3", 0.7839], ["S", "6c", 0.0939, 0.2507, 0.5348], ["S", "6c", 0.103, 0.5833, 0.2703]]}}, "notes_on_the_results": {"notes": ["Through its 8 S, La shares faces with 2 La, edges with 4 La, 1 Zn and 1 Al, and corners with 6 La, 2 Zn and 2 Al. Through its 3 S, Zn shares edges with 3 La, and corners with 6 La. Through its 4 S, Al shares edges with 3 La, and corners with 6 La.", "The formation energy is relative to double hcp La, hcp Zn, fcc Al and orthorhombic S₈.", "The relaxed crystal is itself among the listed phases, one from the Materials Project, and the Materials Project or the COD lists a sample in its space group.", "No moments survive from a start with parallel spins.", "The band gap is indirect, from a point near k = (0, 0, 0.06) to K. The least direct gap lies at a point near k = (0, 0, 0.19). Here k is in the reciprocal axes of the conventional cell."]}, "run_times": {"relaxation_and_ground_state": ["The learned potential PET-MAD, first guess at the structure, which DFT may not use (24 atoms): 10 s on 4 vCPUs (Intel Xeon).", "r²SCAN single point (24 atoms, 36 k-points, spin-polarised): 50 s on 4 vCPUs (AMD EPYC).", "r²SCAN single point (24 atoms, 96 k-points): 12 s on 16 vCPUs (AMD EPYC).", "r²SCAN relaxation (24 atoms, 36 k-points, 5 steps): 15 s on 16 vCPUs (AMD EPYC).", "r²SCAN single point with band energies, 2 runs (24 atoms, 36 k-points): 16 s (bands at 25 k-points) and 19 s (bands at 36 k-points) on 16 vCPUs (AMD EPYC).", "Together these used 21 vCPU-minutes."]}}